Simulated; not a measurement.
{"material": "amorphous Sn₄₉In₃₄Mg₁₇ oxide", "nominal_atomic_percent": {"In": 12.78, "Mg": 6.39, "O": 62.41, "Sn": 18.42}, "how_its_cells_were_made": "The learned potential PET-MAD-S 1.6 cooled 6 melts of about 97 atoms (starting temperature 3500 to 3800 K) at 77 to 240 K/ps, with its pressure corrected to DFT's, to 45% of their starting temperature, and then to 300 K in a few ps. VASP, in r²SCAN+rVV10 without spin, then relaxed each glass's atoms and volume at 0 K. Springs kept the hot anions from pairing. So fast a quench leaves more disorder than a real glass has, and the composition may really crystallise or unmix.", "cell": "Number 6 of 6. One cell's values scatter about the glass's.", "atoms_in_the_cell": {"In": 12, "Mg": 6, "O": 60, "Sn": 18}, "structure": {"method": "A learned potential's quench, last relaxed in r²SCAN+rVV10 by our DFT code.", "cubic_cell_side_angstrom": 10.648, "positions_angstrom": {"In": [[4.32, 10.05, 0.57], [1.15, 5.46, 10.2], [7.86, 7.23, 5.46], [9.74, 7.67, 2.37], [0.89, 8.53, 10.04], [1.37, 0.68, 7.85], [3.05, 2.33, 10.25], [6.55, 7.86, 0.13], [5.23, 4.64, 0.71], [0.15, 4.53, 4.17], [8.26, 5.13, 10.12], [6.6, 1.72, 0.04]], "Mg": [[4.45, 9.49, 4.99], [5.08, 2.51, 8.04], [0.36, 9.16, 5.4], [5.47, 3.92, 4.98], [8.86, 7.96, 8.31], [3.06, 6.55, 5.39]], "O": [[1.64, 5.85, 3.4], [1.75, 10.52, 5.95], [1.08, 1.75, 9.74], [5.73, 0.66, 1.64], [7.41, 6.2, 7.32], [9.74, 7.75, 6.39], [8.58, 8.43, 3.93], [10.07, 4.27, 0.08], [3.85, 4.51, 8.16], [7.04, 10.05, 10.15], [7.31, 3.8, 0.91], [8.33, 0.44, 2.59], [1.8, 7.78, 6.53], [8.7, 1.57, 10.5], [2.4, 7.04, 9.41], [1.75, 3.22, 3.64], [5.96, 5.84, 9.82], [6.04, 3.9, 6.9], [3.78, 6.22, 1.77], [0.55, 0.92, 3.58], [6.48, 5.88, 2.13], [6.1, 8.03, 4.56], [4.76, 0.63, 9.61], [9.41, 10.54, 5.44], [1.79, 5.2, 5.99], [7.53, 9.35, 7.39], [2.19, 9.71, 8.9], [4.28, 5.29, 4.24], [6.63, 1.22, 7.83], [3.26, 0.24, 3.59], [8.37, 2.28, 5.79], [0.13, 9.96, 0.98], [6.57, 2.9, 3.66], [2.65, 9.0, 1.23], [0.84, 8.72, 3.36], [9.82, 5.0, 6.0], [3.51, 7.93, 3.97], [8.46, 3.76, 8.5], [3.13, 2.03, 8.0], [0.69, 7.07, 1.03], [0.81, 4.26, 8.43], [4.1, 2.36, 4.98], [2.88, 0.95, 1.11], [4.92, 8.53, 9.48], [9.4, 3.18, 3.36], [8.22, 8.77, 1.4], [8.26, 7.13, 10.04], [7.31, 5.14, 4.81], [4.44, 3.23, 2.15], [5.14, 3.07, 10.0], [4.39, 6.93, 6.88], [4.42, 9.64, 6.98], [9.81, 9.42, 9.24], [1.12, 2.48, 6.19], [5.95, 0.01, 4.29], [10.47, 6.73, 8.86], [9.92, 1.27, 7.97], [9.36, 5.7, 2.94], [2.52, 4.21, 0.6], [5.57, 8.56, 1.9]], "Sn": [[1.59, 10.53, 2.21], [2.19, 7.49, 2.42], [5.15, 6.89, 3.23], [2.95, 4.43, 2.66], [0.41, 6.32, 7.04], [5.06, 1.58, 3.3], [5.84, 10.05, 8.37], [8.36, 0.58, 7.0], [7.11, 9.54, 3.07], [2.29, 3.71, 7.24], [5.47, 5.65, 7.88], [3.25, 8.25, 8.01], [9.25, 1.36, 4.07], [7.78, 4.37, 2.87], [2.17, 1.51, 4.81], [8.97, 10.27, 0.19], [8.07, 4.18, 6.55], [10.06, 2.75, 9.39]]}}, "density": {"method": "The volume that VASP's r²SCAN+rVV10 gave after the learned potential's quench.", "known_error": "It was 4% from the measured density (root mean square) in 45 oxide glasses and dense films.", "g_per_cm3": 6.35}, "thermal_conductivity": {"method": "Calculated by the harmonic theory of Allen and Feldman, in r²SCAN+rVV10 without spin, by our plane-wave PAW DFT code. That relaxed the cell's atoms again at its volume, to 0.003 eV/Å, and found its force constants by perturbation theory, at 500 eV and Γ. They were interpolated to 4×4×4 wavevectors, with the long-ranged forces of the Born charges. A mode's diffusivity sums its couplings to the others by the heat flux, and we gave that sum's delta function a Gaussian's standard deviation of 1.2 meV, which is four spacings of the lower half of the modes. The modes have Bose–Einstein statistics, and the structure is frozen at every temperature. Anharmonicity, the long free paths of sound waves, any electrons' heat and a film's interfaces are left out.", "known_error": "It usually reads low, and it failed its check on films. For about 55 bulk oxide glasses at room temperature, it gave a median 0.8 of the measured value, and 0.65 to 1.1 for eight in ten. About a quarter of those were measured as diffusivities, which we multiplied by our own heat capacities. For 19 oxide and nitride films the median was 0.8 too, but that range was 0.5 to 1.6, and it predicted the changes between one laboratory's films no better than assuming none. In–Zn and In–Ga–Zn oxides read 0.45 to 0.75, and no oxide of Hf or Zr could be checked. Other temperatures are nearly unchecked, and the cold values can be much lower still, as Si₃N₄'s was at 100 K.", "at_300_k_w_per_m_k": 0.803, "along_x_y_and_z_at_300_k_w_per_m_k": [0.858, 0.852, 0.698], "by_temperature_w_per_m_k": {"100 K": 0.421, "150 K": 0.57, "200 K": 0.676, "250 K": 0.75, "300 K": 0.803, "400 K": 0.866, "500 K": 0.901, "600 K": 0.921}}, "dielectric_response": {"method": "Perturbation theory in r²SCAN+rVV10 by our DFT code, on a shifted 2×2×2 mesh, with the ions' part from the harmonic modes at Γ. One soft mode can dominate that part in a cell.", "known_error": "These weren't themselves checked against measurements. In 356 oxide cells both constants were a median 2% above those of a method in VASP, whose static constant erred by about 25% against measured oxides. That one was 1.6 to 1.8 times too high for five of nine films with much La or Zr, and only 0.4 to 0.6 of the four highest measured constants, those of Nb₂O₅, SrTa₂O₆, LaLuO₃ and a bismuth borate.", "electronic_dielectric_constant": 4.14, "static_dielectric_constant": 16.3, "mean_born_charges_e": {"In": 3.32, "Mg": 2.17, "O": -2.07, "Sn": 3.96}}, "notes_on_the_results": {"remarks": ["1 of the 6 melts showed Bragg peaks at first, and ended amorphous only when cooled again, faster."]}, "run_times": ["r²SCAN+rVV10 relaxation, perturbation theory with a field and Allen–Feldman sums in our DFT code (96 atoms): 581 s on 16 vCPUs (AMD EPYC)."]}